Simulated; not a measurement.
{"formula": "MgHgSe2", "space_group": "P-4m2", "property": "point defect", "of": {"defect": "Hg vacancy"}, "method": {"name": "r²SCAN+rVV10 supercell at one k-point, searched from several starting structures in PBEsol, corrected for its size, and set against HSE06's band edges", "program": "VASP 6.6.1, with our DFT code for the band edges and the permittivity, and pydefect 0.10.1 for the correction", "known_error": "This sort of defect wasn't checked systematically, but donors' levels deeper than 0.1 eV were 0.4 eV from measured ones on average, and anion vacancies' 0.6 eV, and localised holes were up to 0.8 eV too deep; formation energies were 0.5 eV off for Schottky and Frenkel pairs, nearly all in halides, and a like calculation of neutral oxygen vacancies was 0.8 eV off."}, "notes": ["Charges from +4 to −2 were calculated, in a supercell of 48 atoms whose images lie 11.3 Å apart. There, at one mean-value k-point, away from Γ, VASP relaxed 28 defect structures with PBEsol, and then, with r²SCAN+rVV10, the best at each charge that the defect held. A relaxation stops, often at its first step in the second functional, once it is predicted to gain under 4 meV more in the first or 8 meV in the second, and that gain is counted. One that runs out of steps may have up to 50 meV left. The size correction (after Kumagai and Oba) uses a static permittivity of 10.6 to 14.7 by axis.", "The remaining notes are on the crystal's structure and ground state.", "Without spin–orbit coupling, a narrow gap in r²SCAN+rVV10 of a compound of Sb, Te, Hg or Tl can be too wide as well as too narrow."], "caution": "Some of these results are doubtful; see the notes after them.", "values": {"host_band_gap_eV": 1.51, "stable_charges": [2, 0, -1, -2], "further_charges_may_be_stable": true, "transition_levels": [{"charges": "+2/0", "above_valence_band_eV": 0.38, "below_conduction_band_eV": 1.13}, {"charges": "0/-1", "above_valence_band_eV": null, "below_conduction_band_eV": null}, {"charges": "-1/-2", "above_valence_band_eV": 0.89, "below_conduction_band_eV": 0.62, "kind": "hole localised at the defect"}], "formation_energy_with_fermi_level_at_valence_band_top_eV": {"+2": 1.28, "0": 2.05, "-1": 2.58, "-2": 3.47}, "formation_energy_with_fermi_level_in_mid_gap_eV": 1.83, "growth_for_these_energies": {"favours_the_defect": "most", "chemical_potentials_from_elements_at_0_K_eV": {"Hg": -0.44}, "in_equilibrium_with": ["the phases into which the crystal would decompose, in its place", "solid HgSe from the Materials Project", "solid MgSe from the Materials Project", "solid MgSe₂ from the Materials Project"]}, "opposite_growth": {"chemical_potentials_from_elements_at_0_K_eV": {"Hg": 0.0}, "in_equilibrium_with": ["the phases into which the crystal would decompose, in its place", "elemental Hg"], "adds_to_formation_energy_eV": 0.44}, "unpaired_electrons": {"+2": 0, "0": 0, "-1": 1, "-2": 0}, "capture_of_a_carrier": {"charge_before": -1, "captures": "electron", "zero_phonon_line_eV": 0.62, "relaxation_energy_eV": 0.52, "mean_phonon_energy_meV": 20, "huang_rhys_factor": 26.0, "classical_barrier_to_nonradiative_capture_eV": 0.01, "emission_peak_if_radiative_eV": null, "emission_width_at_300_K_eV": null}}, "structure": {"cell": {"a": 4.298, "c": 5.941}, "sites": [["Mg", "1a", 0, 0, 0], ["Hg", "1c", 0.5, 0.5, 0.5], ["Se", "2g", 0, 0.5, 0.2355]], "relaxed_in": "r²SCAN+rVV10", "starting_structure": "a guess, made by putting other elements into a structure that a learned potential had relaxed, and scaling its cell"}, "ground_state": {"method": "r²SCAN+rVV10", "program": "our DFT code", "energy_above_hull_meV_per_atom": 37, "magnetic_order": "none"}, "notes_on_the_results": {"notes": ["Aligned by the mean electrostatic potential, HSE06's valence-band top lies 0.28 eV below r²SCAN+rVV10's, and its conduction-band bottom 0.21 eV above r²SCAN+rVV10's, whose gap is 1.02 eV with the supercell's settings. These values leave out spin–orbit coupling, which narrows the ground state's gap by 0.10 eV. Unless it is said below, a deep level stays put while those edges move, so its depth changes by that edge's shift.", "The level (+2/0) takes more than one electron at once, and there the charge +1 lies at most 0.38 eV higher (which is what a free hole adds to the charge of 0), so the size of any negative U isn't known. The level (0/−1) isn't settled, since if the localised hole comes out too deep, it comes out too near the valence band. The crossing (0/−2) doesn't depend on that, and lies 0.71 eV above the valence-band top. At the level (−1/−2) the hole is localised on a single Se (one with 1 Hg and 2 Mg neighbours). Its energy is taken from the orbital that it empties, in the distorted cell with that orbital filled, since r²SCAN would spread it out, and moves with the valence-band top from r²SCAN to HSE06.", "At a charge of −2, its 4 nearest Se (at first 2.66 Å away) move about 0.25 Å inwards. At a charge of 0, one Se atom nearby moves 1.0 Å towards the site, and then has 1 Se at 2.42 Å and 2 Mg at 2.63 Å, while one other Se atom moves 0.9 Å towards the site. At a charge of +2, one Se atom nearby moves 3.4 Å, into the empty site, and then has 3 Se at 2.52 to 2.61 Å. At a charge of −1 the defect has the localised hole. 68% of its orbital is on one Se, with 6% on another Se nearby. The first Se's 2 bonds to Mg, of 2.52 Å, lengthen by 0.08 Å, and its bond to Hg, of 2.58 Å, lengthens by 0.16 Å. The Se moves 0.46 Å relative to those neighbours.", "These energies put the crystal 37 meV per atom above its competing phases of other formulas, so it is taken as level with them, which narrows the chemical potentials' range or fixes them.", "At a charge of −1 the defect can capture an electron from the conduction-band bottom, which frees 0.62 eV. The atoms then move, by 7.9 amu^½ Å in mass-weighted distance, and give 0.52 eV to phonons, so the emission peaks at 0.11 eV. Of that relaxation, 0.13 eV is the correction for the cell's size, mostly for the ions' polarisation beyond it. The motion and its forces are only those within the cell. By the forces that set off that motion, the phonons' mean energy is 20 meV, and so the Huang–Rhys factor is 26. That makes the band 0.24 eV wide at half its height in the cold, and 0.40 eV at 300 K. The two states' parabolas cross 0.01 eV up, which is the classical barrier to capture without light. Any error in HSE06's gap passes into these energies. Stiff modes rule the phonons' mean energy, so the Huang–Rhys factor is a lower bound. By these energies so much of what the capture frees goes to phonons that it would hardly give light, so its peak and width are only for information. In our tests in GaN, this method's emission peaks were 0.15 to 0.9 eV too low.", "At a charge of 0 at least one starting structure didn't settle, or rearranged the whole cell, and is left out. At a charge of 0 or above, the vacancy's holes can bond the anions around it in many ways. So further starting structures brought those anions together, or moved one towards the empty site. The most promising new structures, if any, were also relaxed in r²SCAN+rVV10, and count where it finds them clearly lower. A still lower one isn't ruled out.", "With the Fermi level at the valence-band top, Mg on Hg's site and a distant vacancy of Mg together cost 0.5 eV less, so there this vacancy may turn into such a pair.", "These numbers aren't settled, and are only for information. Counted from the valence-band top, the runs put the level (0/−1) at 0.53 eV.", "The charge −1 is stable by only 0.18 eV, which is within this method's error, so it may not be stable at all. At a charge of +2 it has in effect become Se on Hg's site beside a vacancy of Se. No barrier to that change was calculated, so a plain vacancy may persist, with other levels. Only the nearest neighbours are listed, so longer bonds may be left out.", "Another form of this crystal is 2 meV per atom lower, so this one may be unstable to a distortion that this supercell can't hold."]}, "run_times": {"this_property": ["Our DFT code, r²SCAN single point, 2 runs (4 atoms): 6 s (96 k-points) and 11 s (360 k-points) on 4 vCPUs (AMD EPYC).", "Our DFT code, r²SCAN single point with band energies, 2 runs (4 atoms, 96 k-points): 6 s (bands at 3 k-points) and 12 s (bands at 78 k-points) on 4 vCPUs (AMD EPYC).", "Our DFT code, HSE06 single point with band energies (4 atoms, 245 k-points, bands at 3 k-points): 43 s on 16 vCPUs (AMD EPYC).", "Our DFT code, r²SCAN single point with band energies (4 atoms, 245 k-points, bands at 4 k-points): 6 s on 4 vCPUs (AMD EPYC).", "Our DFT code, r²SCAN DFPT Γ-point phonons, permittivity and Born charges with their ground state (4 atoms, 192 k-points, 800-point k-mesh for the density and further k-points of its own for the field's response): 79 s on 4 vCPUs (AMD EPYC).", "Our DFT code, r²SCAN DFPT Γ-point phonons with their ground state (4 atoms, 768 k-points): 23 s on 16 vCPUs (AMD EPYC).", "pydefect, finite-size charge corrections, 36 runs: 2 to 4 s each on 4 vCPUs, summing to 89 s.", "Its runs, timed or not, include those on the perfect crystal, and any on an element, but not those behind its hull of competing phases."]}}